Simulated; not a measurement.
{"formula": "C18H18O6Zn", "space_group": "C2", "property": "effective masses", "method": {"name": "r²SCAN+rVV10 without spin–orbit coupling or phonons, as the bare bands' conductivity masses, averaged over each edge's carriers at 300 K", "program": "The DFT code and BoltzTraP2 26.3.1"}, "notes": ["A carrier's mass is the harmonic mean over directions.", "The distance to the next band is the least at one k-point, among the states within 0.1 eV of the edge.", "Values are capped at 50 mₑ. A heavier mass is only rough, and the interpolation's noise can make it far too light.", "Coordinates of k are in the reciprocal axes of the conventional cell.", "The remaining notes are on the crystal's structure and ground state.", "In a crystal of molecules, the gap in r²SCAN+rVV10 was typically 35 to 45% narrower than by G₀W₀ in our tests."], "values": {"electron_mass_mₑ": 5.2, "electron_masses_by_direction_mₑ": {"along b": 2.0, "at 15° from the normal to the ab plane": 17, "at 15° from a": "over 50"}, "electron_density_of_states_mass_mₑ": 7.1, "effective_density_of_conduction_states_at_300_K_per_cm3": 4.7e+20, "conduction_bottom_at": "near k = (0.56, 0, 0.29)", "distance_to_the_next_conduction_band_eV": 0.06, "hole_mass_mₑ": 3.5, "hole_masses_by_direction_mₑ": {"along b": 1.4, "at 19° from the normal to the ab plane": 8.5, "at 19° from a": 34}, "hole_density_of_states_mass_mₑ": 6.7, "effective_density_of_valence_states_at_300_K_per_cm3": 4.3e+20, "valence_top_at": "near k = (0, 0.56, 0)", "distance_to_the_next_valence_band_eV": 0.0}, "structure": {"cell": {"a": 11.588, "b": 5.022, "c": 13.763, "beta": 101.04}, "sites": [["Zn", "2a", 0, 0.0258, 0], ["H", "4c", -0.0088, 0.3885, 0.6243], ["H", "4c", 0.0437, 0.4681, 0.913], ["H", "4c", 0.0779, 0.9905, 0.3324], ["H", "4c", 0.0792, 0.3597, 0.2287], ["H", "4c", 0.0925, 0.7213, 0.7411], ["H", "4c", 0.1046, 0.0969, 0.5309], ["H", "4c", 0.1677, 0.3149, 0.9442], ["H", "4c", 0.1806, 0.6508, 0.4486], ["H", "4c", 0.1935, -0.019, 0.8464], ["C", "4c", 0.0859, 0.4089, 0.6344], ["C", "4c", 0.1467, 0.7062, 0.105], ["C", "4c", 0.143, 0.5985, 0.6996], ["C", "4c", 0.1492, 0.2468, 0.5812], ["C", "4c", 0.1714, 0.3365, 0.2246], ["C", "4c", 0.1726, 0.9684, 0.3426], ["C", "4c", 0.2162, 0.4971, 0.1632], ["C", "4c", 0.2297, 0.7766, 0.407], ["C", "4c", 0.2349, 0.1329, 0.2885], ["O", "4c", 0.0387, 0.7463, 0.1112], ["O", "4c", 0.0803, 0.2927, 0.929], ["O", "4c", 0.1923, 0.8494, 0.0472]], "relaxed_in": "r²SCAN+rVV10", "starting_structure": "a measured one from the Crystallography Open Database"}, "ground_state": {"method": "r²SCAN+rVV10", "program": "dft", "energy_above_hull_meV_per_atom": 153, "magnetic_order": "none"}, "notes_on_the_results": {"notes": ["Electrons, whose edge lies at a point near k = (0.56, 0, 0.29): 1.96 mₑ along b, 17.2 at 15° from the normal to the ab plane and 110 at 15° from a, with a harmonic mean of 5.20. Their density-of-states mass, with all bands and valleys, is 7.07 mₑ. At the edge's own wavevector, the next band lies 0.15 eV higher. Among the states within 0.1 eV of the edge, that vertical distance falls to about 0.06 eV.", "The remaining notes are on the crystal's structure and ground state.", "Its volume ends 8% smaller than in the measured structure from which it began. The calculation leaves out thermal and zero-point expansion."], "on_the_method": {"known_error": "We have no test on crystals of molecules or on bands as narrow as its electrons' and holes', whose masses depend strongly on the functional, and whose real carriers often hop as small polarons."}}, "run_times": {"this_property": ["r²SCAN+rVV10 single point with band energies, 6 runs (43 atoms, 24 k-points): from 7 s (bands at 2 k-points) to 48 s (bands at 320 k-points) on 16 vCPUs (AMD EPYC), summing to 3.0 min.", "BoltzTraP2, band interpolation and Boltzmann transport (43 atoms, 4 bands, 534 irreducible k-points): 4 s on 4 vCPUs (AMD EPYC).", "Together these used 49 vCPU-minutes."]}}